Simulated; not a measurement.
{"formula": "Rb2NbF6", "space_group": "P-3m1", "property": "magnetic ground state among collinear orders", "method": {"name": "r²SCAN", "program": "dft", "known_error": "On insulators without a U in our tests, it told rightly whether a magnet has a net moment or is an antiferromagnet in 124 of 135, missed measured ordered moments by 0.4 μB on average, and gave an order to 9 of 22 that really have none. Its competing phases and elements may have used one too. Put on one zero, their energies agreed within 0.13 meV per atom in nine of ten, but about one magnetic run in fifty ended in another state."}, "notes": ["The moments are spins alone, and a site's is that within a sphere whose radius is about 0.4 of its atom's shortest bond. That holds only a third to three quarters of a 4d or 5d ion's spin."], "caution": "Some of these results are doubtful; see the notes after them.", "values": {"magnetic_order": "antiferromagnetic", "kind_of_order_is_decided_in_this_method": true, "net_moment_μB_per_formula_unit": 0.0, "site_moments_μB": {"Nb": [0.48, -0.48]}, "list_of_orders": [{"order": "the ground state's order (spins opposed in all of the Nb–Nb pairs at 4.62 Å and none at 6.15 Å)", "energy_meV_per_magnetic_atom": -1.9}, {"order": "spins opposed in all of the Nb–Nb pairs at 4.62 Å and 2/3 at 6.15 Å", "energy_meV_per_magnetic_atom": -1.8}, {"order": "parallel spins", "energy_meV_per_magnetic_atom": 0}, {"order": "spins opposed in none of the Nb–Nb pairs at 4.62 Å and 2/3 at 6.15 Å", "energy_meV_per_magnetic_atom": 0.0}]}, "structure": {"cell": {"a": 6.148, "c": 4.616}, "sites": [["Rb", "2d", "1/3", "2/3", 0.297], ["Nb", "1a", 0, 0, 0], ["F", "6i", 0.1605, 0.8395, 0.7807]], "relaxed_in": "r²SCAN", "starting_structure": "a measured one from the Crystallography Open Database"}, "ground_state": {"method": "r²SCAN", "program": "dft", "energy_above_hull_meV_per_atom": 0}, "notes_on_the_results": {"notes": ["By their coarse meshes of k-points, the list's energies can be several meV off.", "Learned potentials relaxed some other structures of this formula and put them higher, and DFT didn't calculate them, so one may still be lower.", "Spins are opposed in all of the Nb–Nb pairs at 4.62 Å and in none at 6.15 Å. The spins form alternating (001) layers, 4.6 Å apart.", "This is the lowest state found from five collinear starts. The list's distances and energies, per Nb, are from rougher runs with fewer k-points, on the structure relaxed from parallel spins. With the full k-points, and relaxed only where that promised a gain, this state lies 1.9 meV per Nb below parallel spins. Relaxing this order promised next to no gain, so its structure is the one to which the parallel start relaxed. The list leaves out the state without moments, which lies at +519.", "Without a U, the gap in r²SCAN of a compound with moments on an open d shell can be several times too narrow."]}}